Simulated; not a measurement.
{"formula": "MnPdAu2", "space_group": "P4/mmm", "property": "Bader charges", "method": {"name": "r²SCAN, with Bader's analysis of the density", "program": "our DFT code", "known_error": "In our tests on over 100 crystals, our DFT code's and VASP's mean charges of an element differed by 0.01 e in the median, and by about 0.3 e at most, in perchlorates, where our DFT code's match a calculation with all the electrons."}, "notes": ["A Bader charge is not an oxidation state: in a salt it's usually smaller, and in an alloy it also counts how the atoms share the space.", "Our own script averages the atoms' charges, and gives any maximum of the density on a bond between two like atoms of a non-metal or metalloid to those atoms.", "Electrons between the atoms, as in an electride, count as an atom's unless the density has a maximum there.", "The values leave out spin–orbit coupling.", "The remaining notes are on the crystal's structure and ground state.", "r²SCAN can give a metal moments that are too large, or that the real one lacks, and can choose the wrong order."], "structure": {"cell": {"a": 4.029, "c": 3.987}, "sites": [["Mn", "1a", 0, 0, 0], ["Pd", "1c", 0.5, 0.5, 0], ["Au", "2e", 0, 0.5, 0.5]], "relaxed_in": "r²SCAN", "starting_structure": "a calculated one from the Open Quantum Materials Database"}, "values": {"mean_charges_e": {"Mn": 1.05, "Pd": -0.19, "Au": -0.43}, "mean_basin_volumes_Å3": {"Mn": 11.0, "Pd": 16.2, "Au": 18.7}}, "ground_state": {"method": "r²SCAN", "program": "our DFT code", "energy_above_hull_meV_per_atom": 0, "magnetic_order": "antiferromagnetic"}, "run_times": {"this_property": ["Our DFT code, r²SCAN single point with Bader charges (8 atoms, 648 k-points, spin-polarised): 35 s on 4 vCPUs (AMD EPYC)."]}}